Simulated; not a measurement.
{"formula": "Nd5As4O12Cl3", "space_group": "P2/c", "property": "effective masses", "method": {"name": "r²SCAN without spin–orbit coupling or phonons, as the bare bands' conductivity masses, averaged over each edge's carriers at 300 K", "program": "Our DFT code and BoltzTraP2 26.3.1"}, "notes": ["A carrier's mass is the harmonic mean over directions.", "The distance to the next band is the least at one k-point, among the states within 0.1 eV of the edge.", "Real 4f levels, which are left out, can lie within the gap, and then take the place of a band edge.", "Coordinates of k are in the reciprocal axes of the conventional cell.", "The remaining notes are on the crystal's structure and ground state.", "Nd is calculated as trivalent, with its 4f electrons held in the core, so their moment and levels are left out. Its PAW file is pslibrary's, regenerated with an added f projector that was set by agreement with VASP.", "The gap in r²SCAN is usually too narrow, but the 4f levels that are left out, above all Pr's and Tb's, can really lie inside a wide gap, and make the real one narrower still."], "caution": "Some of these results are doubtful; see the notes after them.", "values": {"electron_mass_mₑ": 2.3, "electron_masses_by_direction_mₑ": {"at 10° from a": 1.1, "at 10° from the normal to the ab plane": 5.0, "along b": 6.9}, "electron_density_of_states_mass_mₑ": 3.0, "effective_density_of_conduction_states_at_300_K_per_cm3": 1.3e+20, "conduction_bottom_at": "Γ", "distance_to_the_next_conduction_band_eV": 0.0, "hole_mass_mₑ": 3.8, "hole_masses_by_direction_mₑ": {"along b": 1.6, "at 5° from the normal to the bc plane": 8.2, "at 5° from c": 26}, "hole_density_of_states_mass_mₑ": 5.4, "effective_density_of_valence_states_at_300_K_per_cm3": 3.1e+20, "valence_top_at": "zone-boundary point k = (0.5, 0.5, 0)", "distance_to_the_next_valence_band_eV": 0.0}, "structure": {"cell": {"a": 10.289, "b": 5.442, "c": 16.91, "beta": 123.94}, "sites": [["Nd", "2e", 0, 0.2093, 0.25], ["Nd", "4g", 0.0043, 0.263, 0.5852], ["Nd", "4g", 0.3419, 0.2443, 0.5336], ["As", "4g", 0.2564, 0.263, 0.1494], ["As", "4g", 0.2706, 0.2383, 0.8618], ["O", "4g", 0.0908, 0.3207, 0.1527], ["O", "4g", 0.1382, 0.1563, 0.7431], ["O", "4g", 0.1746, 0.0131, 0.0641], ["O", "4g", 0.1809, 0.4917, 0.8792], ["O", "4g", 0.1862, 0.4992, 0.0558], ["O", "4g", 0.1914, 0.0144, 0.9031], ["Cl", "2f", 0.5, 0.7546, 0.25], ["Cl", "4g", 0.4946, 0.2544, 0.4181]], "relaxed_in": "r²SCAN", "starting_structure": "a calculated one from the Materials Project"}, "ground_state": {"method": "r²SCAN", "program": "our DFT code", "energy_above_hull_meV_per_atom": 0, "magnetic_order_without_4f_moments": "none"}, "notes_on_the_results": {"on_the_method": {"known_error": "We have no test on bands as narrow as its holes', whose masses depend strongly on the functional, and whose real carriers often hop as small polarons."}}, "run_times": {"this_property": ["Our DFT code, r²SCAN single point with band energies, 7 runs (48 atoms, 16 k-points): from 11 s (bands at 1 k-point) to 2.4 min (bands at 320 k-points) on 16 vCPUs (AMD EPYC), summing to 9.1 min.", "BoltzTraP2, band interpolation and Boltzmann transport (48 atoms, 12 bands, 526 irreducible k-points): 10 s on 4 vCPUs (AMD EPYC).", "Together these used 2.4 vCPU-hours."]}}